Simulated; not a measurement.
{"material": "β-Al₁.₅In₀.₅O₃/β-Al₀.₂₅Ga₁.₇₅O₃ on β-Al₀.₂₅Ga₁.₇₅O₃(010)", "family": "junctions of β-Ga₂O₃'s alloys", "design": {"substrate": "beta-Al0.25Ga1.75O3", "face": "010", "first": "beta-Al1.5In0.5O3", "second": "beta-Al0.25Ga1.75O3"}, "junction": "β-Al₁.₅In₀.₅O₃/β-Al₀.₂₅Ga₁.₇₅O₃ on β-Al₀.₂₅Ga₁.₇₅O₃(010)", "structure": "β-gallia", "substrate": "β-Al₀.₂₅Ga₁.₇₅O₃", "face": "(010)", "method": {"program": "dft", "version": "0.2.0 for most permittivities and relaxations of superlattices", "settings": "PAW at 520 eV. Each layer is relaxed in r²SCAN as a strained bulk crystal. Its band edges are those of a dielectric-dependent hybrid, which is PBE0 with its share of exact exchange set once to the inverse of the layer's electronic permittivity in r²SCAN. r²SCAN adds the shifts from a finer k-mesh and from spin–orbit coupling. The potentials at the atoms of an r²SCAN superlattice line up the two layers, whose middles are held while the interfaces relax, and the barriers are the mean of its two interfaces'."}, "check_against_measurements": {"summary": "The barrier for electrons was compared with 10 measured junctions of β-(Al,Ga)₂O₃ on β-Ga₂O₃ (Bhuiyan et al., 2020, 2021 and 2023; Wakabayashi et al., 2018), each a valence offset from photoemission plus measured gaps, with up to 52% Al, which was rounded to eighths. Its mean error was 0.07 eV in a value and 0.12 eV in a change between two junctions, but nine of the ten come from one laboratory and are uncertain by 0.15 to 0.2 eV, and four are on (100), which isn't offered here since its calculated value depends by up to 0.2 eV on where the alloy's cell is cut. The barrier for holes, on which the type of alignment rests, failed its check, and the face's effect, alloys with In or more Al, other substrates and the gaps are unchecked.", "properties": {"barrier for electrons": {"bar": "met", "least_change_taken_as_resolved": "0.2 eV"}}, "failed": {"barrier for holes": "an error in a change of 0.133 eV, against a bar of 0.06 and 0.125 for predicting no change"}}, "warnings": "An alloy is one small ordered cell, the interfaces are undoped, and the atoms don't vibrate. Whether a layer could be grown, or would relax its strain, separate or take another structure, is untested.", "definitions": "The barrier for electrons is the second layer's conduction edge less the first's, and that for holes is the first's valence edge less the second's. Of the four methods, the last is the result, and the only one that the check against measurements speaks of. The substrate only sets the lattice in the plane. Strain is positive under tension, against a lattice that in an alloy is interpolated linearly between calculated ones.", "barriers_from_the_first_layer_into_the_second_eV": {"r²SCAN": {"electrons": -0.535, "holes": 0.044}, "HSE06": {"electrons": -0.419, "holes": 0.012}, "dielectric-dependent hybrid": {"electrons": -0.549, "holes": -0.254}, "that hybrid with spin–orbit coupling": {"electrons": -0.549, "holes": -0.255}}, "calculated_alignment": "straddling (type I)", "layers": [{"material": "β-Al₁.₅In₀.₅O₃", "is_an_ordered_model_of_an_alloy": true, "strains_along_the_cell_vectors_in_the_plane_percent": [0.23, -0.69], "principal_strains_in_the_plane_percent": [-1.28, 0.47], "strain_along_the_growth_percent": 0.85, "mean_bonds_A": {"In–O": 2.135, "Al–O": 1.968, "Al–O in tetrahedra": 1.773}, "electronic_permittivity_r2scan": 3.22, "share_of_exact_exchange": 0.311, "orbitals_of_the_edges_r2scan": {"valence": {"O 2p": 0.969, "Al 3p": 0.02}, "conduction": {"O 2s": 0.284, "O 2p": 0.093, "In 5s": 0.312, "In 5p": 0.021, "Al 3s": 0.282, "Al 3p": 0.007}}, "gap_eV": {"r²SCAN": 3.702, "HSE06": 4.758, "dielectric-dependent hybrid": 6.112, "that hybrid with spin–orbit coupling": 6.114}, "structure_before_relaxing_A": {"symbols": ["O", "O", "O", "O", "O", "O", "O", "O", "O", "O", "O", "O", "In", "In", "Al", "Al", "Al", "Al", "Al", "Al"], "cell": [[5.785, 0.0, 0.0], [-2.9179, 11.843862, 0.0], [0.0, 0.0, 3.04241]], "positions": [[0.154896, 1.954237, 0.0], [2.752158, 2.048988, 0.0], [0.039466, 5.874555, 0.0], [2.827633, 5.969306, 0.0], [0.114941, 9.794874, 0.0], [2.712203, 9.889625, 0.0], [4.286583, 0.047375, 1.521205], [1.573892, 3.872943, 1.521205], [4.171153, 3.967694, 1.521205], [-1.304054, 7.876168, 1.521205], [1.293208, 7.970919, 1.521205], [-1.419484, 11.796486, 1.521205], [2.976424, 4.026913, 0.0], [-0.109324, 7.816949, 0.0], [1.349626, 1.895018, 1.521205], [1.517474, 9.948844, 1.521205], [4.336464, 1.065948, 0.0], [-1.469364, 10.777914, 0.0], [-0.010414, 4.855983, 1.521205], [2.877514, 6.987878, 1.521205]]}, "structure_after_relaxing_A": {"symbols": ["O", "O", "O", "O", "O", "O", "O", "O", "O", "O", "O", "O", "In", "In", "Al", "Al", "Al", "Al", "Al", "Al"], "cell": [[5.785, 0.0, 0.0], [-2.9179, 11.843862, 0.0], [0.0, 0.0, 3.060942]], "positions": [[0.151669, 1.746954, 0.0], [2.714116, 1.844865, -0.0], [0.081006, 5.667119, -0.0], [2.786094, 6.176743, 0.0], [0.152983, 9.998997, 0.0], [2.71543, 10.096908, -0.0], [4.302148, 0.108598, 1.530471], [1.406761, 3.681812, 1.530471], [4.288897, 3.923585, 1.530471], [-1.421798, 7.920276, 1.530471], [1.460338, 8.16205, 1.530471], [-1.435049, 11.735263, 1.530471], [2.905733, 4.010191, -0.0], [-0.038634, 7.833671, 0.0], [1.297131, 1.722418, 1.530471], [1.569969, 10.121444, 1.530471], [4.320089, 1.001781, 0.0], [-1.45299, 10.842081, -0.0], [0.004304, 4.759587, 1.530471], [2.862796, 7.084275, 1.530471]]}}, {"material": "β-Al₀.₂₅Ga₁.₇₅O₃", "is_an_ordered_model_of_an_alloy": true, "strains_along_the_cell_vectors_in_the_plane_percent": [0.0, 0.0], "principal_strains_in_the_plane_percent": [0.0, 0.0], "strain_along_the_growth_percent": -0.18, "mean_bonds_A": {"Al–O": 1.942, "Ga–O": 1.993, "Ga–O in tetrahedra": 1.843}, "electronic_permittivity_r2scan": 3.66, "share_of_exact_exchange": 0.273, "orbitals_of_the_edges_r2scan": {"valence": {"O 2p": 0.985, "Ga 4p": 0.005, "Ga 3d": 0.006}, "conduction": {"O 2s": 0.314, "O 2p": 0.026, "Al 3s": 0.039, "Ga 4s": 0.607, "Ga 4p": 0.013}}, "gap_eV": {"r²SCAN": 3.211, "HSE06": 4.351, "dielectric-dependent hybrid": 5.309, "that hybrid with spin–orbit coupling": 5.31}, "structure_before_relaxing_A": {"symbols": ["O", "O", "O", "O", "O", "O", "O", "O", "O", "O", "O", "O", "Al", "Ga", "Ga", "Ga", "Ga", "Ga", "Ga", "Ga"], "cell": [[5.785, 0.0, 0.0], [-2.9179, 11.843862, 0.0], [0.0, 0.0, 3.023]], "positions": [[0.154896, 1.954237, 0.0], [2.752158, 2.048988, 0.0], [0.039466, 5.874555, 0.0], [2.827633, 5.969306, 0.0], [0.114941, 9.794874, 0.0], [2.712203, 9.889625, 0.0], [4.286583, 0.047375, 1.5115], [1.573892, 3.872943, 1.5115], [4.171153, 3.967694, 1.5115], [-1.304054, 7.876168, 1.5115], [1.293208, 7.970919, 1.5115], [-1.419484, 11.796486, 1.5115], [2.976424, 4.026913, 0.0], [-0.109324, 7.816949, 0.0], [1.349626, 1.895018, 1.5115], [1.517474, 9.948844, 1.5115], [4.336464, 1.065948, 0.0], [-1.469364, 10.777914, 0.0], [-0.010414, 4.855983, 1.5115], [2.877514, 6.987878, 1.5115]]}, "structure_after_relaxing_A": {"symbols": ["O", "O", "O", "O", "O", "O", "O", "O", "O", "O", "O", "O", "Al", "Ga", "Ga", "Ga", "Ga", "Ga", "Ga", "Ga"], "cell": [[5.785, 0.0, 0.0], [-2.9179, 11.843862, 0.0], [0.0, 0.0, 3.017484]], "positions": [[0.157082, 1.990999, 0.0], [2.77587, 2.116999, 0.0], [0.026928, 5.853687, 0.0], [2.831387, 5.894978, 0.0], [0.114387, 9.785463, 0.0], [2.722528, 9.902598, 0.0], [4.29579, 0.057468, 1.508742], [1.608932, 3.893944, 1.508742], [4.114843, 3.992403, 1.508742], [-1.323788, 7.848258, 1.508742], [1.297678, 7.954128, 1.508742], [-1.413045, 11.827394, 1.508742], [2.962351, 4.040322, 0.0], [-0.109235, 7.778723, 0.0], [1.374997, 1.91109, 1.508742], [1.513877, 9.958215, 1.508742], [4.33982, 1.100389, 0.0], [-1.459147, 10.781283, 0.0], [-0.02691, 4.808947, 1.508742], [2.86665, 6.941329, 1.508742]]}}], "superlattice": {"thicknesses_A": {"β-Al₀.₂₅Ga₁.₇₅O₃": 10.6, "β-Al₁.₅In₀.₅O₃": 10.7}, "atoms_held": [2, 5, 9, 12, 16, 19, 22, 25, 29, 32, 36, 39, 44, 47, 50, 53, 58, 61, 64, 67, 71, 74, 78, 81, 85, 88, 93, 96, 100, 103, 107, 110, 113, 116, 121, 124, 127, 130, 135, 138], "structure_before_relaxing_A": {"symbols": ["O", "O", "O", "O", "O", "O", "O", "O", "O", "O", "O", "O", "O", "O", "O", "O", "O", "O", "O", "O", "O", "O", "O", "O", "O", "O", "O", "O", "O", "O", "O", "O", "O", "O", "O", "O", "O", "O", "O", "O", "O", "O", "Al", "Al", "Al", "Al", "Ga", "Ga", "Ga", "Ga", "Ga", "Ga", "Ga", "Ga", "Ga", "Ga", "Ga", "Ga", "Ga", "Ga", "Ga", "Ga", "Ga", "Ga", "Ga", "Ga", "Ga", "Ga", "Ga", "Ga", "O", "O", "O", "O", "O", "O", "O", "O", "O", "O", "O", "O", "O", "O", "O", "O", "O", "O", "O", "O", "O", "O", "O", "O", "O", "O", "O", "O", "O", "O", "O", "O", "O", "O", "O", "O", "O", "O", "O", "O", "O", "O", "In", "In", "In", "In", "In", "In", "In", "Al", "Al", "Al", "Al", "Al", "Al", "Al", "Al", "Al", "Al", "Al", "Al", "Al", "Al", "Al", "Al", "Al", "Al", "Al", "Al", "Al"], "cell": [[5.785, 0.0, 0.0], [-2.9179, 11.843862, 0.0], [0.0, 0.0, 21.274491]], "positions": [[0.157082, 1.990999, 0.0], [0.157082, 1.990999, 3.017484], [0.157082, 1.990999, 6.034968], [0.157082, 1.990999, 9.052452], [2.77587, 2.116999, 3.017484], [2.77587, 2.116999, 6.034968], [2.77587, 2.116999, 9.052452], [0.026928, 5.853687, 0.0], [0.026928, 5.853687, 3.017484], [0.026928, 5.853687, 6.034968], [0.026928, 5.853687, 9.052452], [2.831387, 5.894978, 3.017484], [2.831387, 5.894978, 6.034968], [2.831387, 5.894978, 9.052452], [0.114387, 9.785463, 0.0], [0.114387, 9.785463, 3.017484], [0.114387, 9.785463, 6.034968], [0.114387, 9.785463, 9.052452], [2.722528, 9.902598, 3.017484], [2.722528, 9.902598, 6.034968], [2.722528, 9.902598, 9.052452], [4.29579, 0.057468, 1.508742], [4.29579, 0.057468, 4.526226], [4.29579, 0.057468, 7.54371], [1.608932, 3.893944, 1.508742], [1.608932, 3.893944, 4.526226], [1.608932, 3.893944, 7.54371], [1.608932, 3.893944, 10.561194], [4.114843, 3.992403, 1.508742], [4.114843, 3.992403, 4.526226], [4.114843, 3.992403, 7.54371], [-1.323788, 7.848258, 1.508742], [-1.323788, 7.848258, 4.526226], [-1.323788, 7.848258, 7.54371], [-1.323788, 7.848258, 10.561194], [1.297678, 7.954128, 1.508742], [1.297678, 7.954128, 4.526226], [1.297678, 7.954128, 7.54371], [-1.413045, 11.827394, 1.508742], [-1.413045, 11.827394, 4.526226], [-1.413045, 11.827394, 7.54371], [-1.413045, 11.827394, 10.561194], [2.962351, 4.040322, 0.0], [2.962351, 4.040322, 3.017484], [2.962351, 4.040322, 6.034968], [2.962351, 4.040322, 9.052452], [-0.109235, 7.778723, 3.017484], [-0.109235, 7.778723, 6.034968], [-0.109235, 7.778723, 9.052452], [1.374997, 1.91109, 1.508742], [1.374997, 1.91109, 4.526226], [1.374997, 1.91109, 7.54371], [1.513877, 9.958215, 1.508742], [1.513877, 9.958215, 4.526226], [1.513877, 9.958215, 7.54371], [1.513877, 9.958215, 10.561194], [4.33982, 1.100389, 0.0], [4.33982, 1.100389, 3.017484], [4.33982, 1.100389, 6.034968], [4.33982, 1.100389, 9.052452], [-1.459147, 10.781283, 3.017484], [-1.459147, 10.781283, 6.034968], [-1.459147, 10.781283, 9.052452], [-0.02691, 4.808947, 1.508742], [-0.02691, 4.808947, 4.526226], [-0.02691, 4.808947, 7.54371], [2.86665, 6.941329, 1.508742], [2.86665, 6.941329, 4.526226], [2.86665, 6.941329, 7.54371], [2.86665, 6.941329, 10.561194], [0.151669, 1.746954, 12.091665], [0.151669, 1.746954, 15.152607], [0.151669, 1.746954, 18.213549], [2.714116, 1.844865, 12.091665], [2.714116, 1.844865, 15.152607], [2.714116, 1.844865, 18.213549], [2.714116, 1.844865, 0.0], [0.081006, 5.667119, 12.091665], [0.081006, 5.667119, 15.152607], [0.081006, 5.667119, 18.213549], [2.786094, 6.176743, 12.091665], [2.786094, 6.176743, 15.152607], [2.786094, 6.176743, 18.213549], [2.786094, 6.176743, 0.0], [0.152983, 9.998997, 12.091665], [0.152983, 9.998997, 15.152607], [0.152983, 9.998997, 18.213549], [2.71543, 10.096908, 12.091665], [2.71543, 10.096908, 15.152607], [2.71543, 10.096908, 18.213549], [2.71543, 10.096908, 0.0], [4.302148, 0.108598, 10.561194], [4.302148, 0.108598, 13.622136], [4.302148, 0.108598, 16.683078], [4.302148, 0.108598, 19.74402], [1.406761, 3.681812, 13.622136], [1.406761, 3.681812, 16.683078], [1.406761, 3.681812, 19.74402], [4.288897, 3.923585, 10.561194], [4.288897, 3.923585, 13.622136], [4.288897, 3.923585, 16.683078], [4.288897, 3.923585, 19.74402], [-1.421798, 7.920276, 13.622136], [-1.421798, 7.920276, 16.683078], [-1.421798, 7.920276, 19.74402], [1.460338, 8.16205, 10.561194], [1.460338, 8.16205, 13.622136], [1.460338, 8.16205, 16.683078], [1.460338, 8.16205, 19.74402], [-1.435049, 11.735263, 13.622136], [-1.435049, 11.735263, 16.683078], [-1.435049, 11.735263, 19.74402], [2.905733, 4.010191, 12.091665], [2.905733, 4.010191, 15.152607], [2.905733, 4.010191, 18.213549], [-0.038634, 7.833671, 12.091665], [-0.038634, 7.833671, 15.152607], [-0.038634, 7.833671, 18.213549], [-0.038634, 7.833671, 0.0], [1.297131, 1.722418, 10.561194], [1.297131, 1.722418, 13.622136], [1.297131, 1.722418, 16.683078], [1.297131, 1.722418, 19.74402], [1.569969, 10.121444, 13.622136], [1.569969, 10.121444, 16.683078], [1.569969, 10.121444, 19.74402], [4.320089, 1.001781, 12.091665], [4.320089, 1.001781, 15.152607], [4.320089, 1.001781, 18.213549], [-1.45299, 10.842081, 12.091665], [-1.45299, 10.842081, 15.152607], [-1.45299, 10.842081, 18.213549], [-1.45299, 10.842081, 0.0], [0.004304, 4.759587, 10.561194], [0.004304, 4.759587, 13.622136], [0.004304, 4.759587, 16.683078], [0.004304, 4.759587, 19.74402], [2.862796, 7.084275, 13.622136], [2.862796, 7.084275, 16.683078], [2.862796, 7.084275, 19.74402]]}, "structure_after_relaxing_A": {"symbols": ["O", "O", "O", "O", "O", "O", "O", "O", "O", "O", "O", "O", "O", "O", "O", "O", "O", "O", "O", "O", "O", "O", "O", "O", "O", "O", "O", "O", "O", "O", "O", "O", "O", "O", "O", "O", "O", "O", "O", "O", "O", "O", "Al", "Al", "Al", "Al", "Ga", "Ga", "Ga", "Ga", "Ga", "Ga", "Ga", "Ga", "Ga", "Ga", "Ga", "Ga", "Ga", "Ga", "Ga", "Ga", "Ga", "Ga", "Ga", "Ga", "Ga", "Ga", "Ga", "Ga", "O", "O", "O", "O", "O", "O", "O", "O", "O", "O", "O", "O", "O", "O", "O", "O", "O", "O", "O", "O", "O", "O", "O", "O", "O", "O", "O", "O", "O", "O", "O", "O", "O", "O", "O", "O", "O", "O", "O", "O", "O", "O", "In", "In", "In", "In", "In", "In", "In", "Al", "Al", "Al", "Al", "Al", "Al", "Al", "Al", "Al", "Al", "Al", "Al", "Al", "Al", "Al", "Al", "Al", "Al", "Al", "Al", "Al"], "cell": [[5.785, 0.0, 0.0], [-2.9179, 11.843862, 0.0], [0.0, 0.0, 21.274491]], "positions": [[0.195218, 1.882778, -0.089265], [0.170127, 1.978706, 2.990853], [0.157082, 1.990999, 6.034968], [0.207926, 1.882468, 9.122668], [2.771288, 2.102545, 3.01144], [2.77587, 2.116999, 6.034968], [2.756833, 2.077327, 9.093577], [0.049097, 5.717301, -0.070133], [0.024342, 5.84292, 2.995227], [0.026928, 5.853687, 6.034968], [0.053088, 5.850821, 9.111175], [2.800713, 5.865206, 3.028517], [2.831387, 5.894978, 6.034968], [2.805547, 5.871069, 9.056935], [0.131242, 9.964366, -0.085369], [0.125657, 9.798868, 3.010655], [0.114387, 9.785463, 6.034968], [0.127365, 9.821257, 9.04363], [2.72138, 9.957886, 3.011334], [2.722528, 9.902598, 6.034968], [2.720098, 9.964577, 9.070323], [4.297392, 0.093306, 1.488071], [4.29579, 0.057468, 4.526226], [4.299987, 0.079364, 7.555179], [1.602406, 3.86091, 1.494306], [1.608932, 3.893944, 4.526226], [1.601148, 3.881428, 7.541424], [1.490789, 3.787136, 10.449936], [4.08565, 3.989882, 1.526307], [4.114843, 3.992403, 4.526226], [4.122097, 3.991022, 7.514768], [-1.40729, 7.866952, 1.650049], [-1.323788, 7.848258, 4.526226], [-1.323891, 7.829391, 7.524282], [-1.364386, 7.913043, 10.412445], [1.356547, 8.004895, 1.583534], [1.297678, 7.954128, 4.526226], [1.30549, 7.958203, 7.536585], [-1.41016, 11.779018, 1.435474], [-1.413045, 11.827394, 4.526226], [-1.402963, 11.817521, 7.546091], [-1.418457, 11.803405, 10.634025], [2.92668, 4.001645, 0.041545], [2.949395, 4.015776, 3.036132], [2.962351, 4.040322, 6.034968], [2.947978, 3.994818, 8.985067], [-0.099293, 7.793984, 3.056542], [-0.109235, 7.778723, 6.034968], [-0.083461, 7.811894, 8.994044], [1.370568, 1.85698, 1.46106], [1.374997, 1.91109, 4.526226], [1.362925, 1.883665, 7.564758], [1.573074, 10.022546, 1.46511], [1.513877, 9.958215, 4.526226], [1.519534, 9.991354, 7.556471], [1.556768, 10.044377, 10.614093], [4.335457, 1.080509, -0.064132], [4.344557, 1.099494, 3.014101], [4.33982, 1.100389, 6.034968], [4.342674, 1.097175, 9.08846], [-1.441088, 10.795551, 2.995294], [-1.459147, 10.781283, 6.034968], [-1.445412, 10.809296, 9.087288], [-0.039043, 4.763751, 1.500681], [-0.02691, 4.808947, 4.526226], [-0.026848, 4.831407, 7.565188], [2.847087, 6.889177, 1.512563], [2.86665, 6.941329, 4.526226], [2.865345, 6.930835, 7.546919], [2.86933, 6.989655, 10.514608], [0.158429, 1.822487, 12.104358], [0.151669, 1.746954, 15.152607], [0.152077, 1.803907, 18.209873], [2.733517, 1.889506, 12.080409], [2.714116, 1.844865, 15.152607], [2.725606, 1.870681, 18.216906], [2.749077, 2.064031, -0.06057], [0.03246, 5.61724, 12.082414], [0.081006, 5.667119, 15.152607], [0.026101, 5.614207, 18.23657], [2.797959, 6.150829, 12.161032], [2.786094, 6.176743, 15.152607], [2.758992, 6.157955, 18.182975], [2.797032, 5.934271, -0.088587], [0.132284, 9.960039, 12.147238], [0.152983, 9.998997, 15.152607], [0.149693, 9.971981, 18.211228], [2.75443, 10.041228, 12.16129], [2.71543, 10.096908, 15.152607], [2.725498, 10.085627, 18.196278], [2.751953, 10.045651, -0.093178], [4.297788, 0.105344, 10.630541], [4.308216, 0.107064, 13.622634], [4.302148, 0.108598, 16.683078], [4.305057, 0.072977, 19.674854], [1.433053, 3.691906, 13.607907], [1.406761, 3.681812, 16.683078], [1.484949, 3.757224, 19.841981], [4.224299, 3.988432, 10.346481], [4.293384, 3.887689, 13.61054], [4.288897, 3.923585, 16.683078], [4.188593, 3.95735, 19.942479], [-1.416979, 7.922289, 13.612047], [-1.421798, 7.920276, 16.683078], [-1.473465, 7.87795, 19.74939], [1.347738, 8.035308, 10.470786], [1.438644, 8.148518, 13.610999], [1.460338, 8.16205, 16.683078], [1.444312, 8.1052, 19.756148], [-1.42968, 11.764929, 13.634625], [-1.435049, 11.735263, 16.683078], [-1.417263, 11.791513, 19.716254], [2.960986, 4.039229, 12.022102], [2.905733, 4.010191, 15.152607], [2.935606, 4.031642, 18.264738], [-0.076739, 7.776793, 12.04628], [-0.038634, 7.833671, 15.152607], [-0.055882, 7.789102, 18.234558], [-0.110409, 7.813009, 0.0297], [1.356664, 1.820604, 10.613106], [1.307119, 1.758866, 13.642247], [1.297131, 1.722418, 16.683078], [1.356136, 1.803339, 19.701815], [1.551523, 10.100327, 13.643076], [1.569969, 10.121444, 16.683078], [1.55901, 10.072331, 19.697025], [4.339895, 1.041669, 12.125632], [4.320089, 1.001781, 15.152607], [4.333682, 1.02237, 18.192142], [-1.443339, 10.845818, 12.129037], [-1.45299, 10.842081, 15.152607], [-1.445902, 10.837392, 18.209995], [-1.446795, 10.846328, -0.068481], [-0.003037, 4.772461, 10.513313], [0.007927, 4.738615, 13.624469], [0.004304, 4.759587, 16.683078], [-0.026213, 4.707065, 19.777183], [2.858531, 7.10087, 13.643939], [2.862796, 7.084275, 16.683078], [2.830764, 6.993629, 19.747884]]}}, "run_times": ["r²SCAN relaxation of a strained layer in the DFT code, 2 runs (20 atoms): 20 to 49 s each on 16 vCPUs (AMD EPYC).", "r²SCAN bands and permittivity of a strained layer in the DFT code, 2 runs (20 atoms): 50 to 200 s each on 16 vCPUs (AMD EPYC, Intel Xeon).", "r²SCAN, HSE06, dielectric-dependent hybrid and spin–orbit levels of a strained layer in the DFT code, 2 runs (20 atoms): 126 to 144 s each on 16 vCPUs (AMD EPYC).", "r²SCAN relaxation of the superlattice (140 atoms): 79 s on 16 vCPUs (AMD EPYC)."]}